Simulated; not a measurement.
{"formula": "Cu6ZnO8", "space_group": "Fm-3m", "property": "electron–phonon coupling and superconductivity", "method": {"name": "An attempt at harmonic phonons and their coupling to the electrons by linear response in r²SCAN, without spin–orbit coupling, and then at the isotropic Eliashberg equations, with an assumed μ* of 0.13, the conventional value (arXiv:cond-mat/9604124), which we take at the phonons' root mean square energy", "program": "dft", "known_error": "In our tests on 39 superconductors it gave 0.3 to 5.5 times the measured transition temperature, and typically 1.3 times, on 20 its λ was typically 1.5 times the value inferred from experiment, and a few metals that hardly superconduct, or don't, got transitions of up to 12 K."}, "notes": ["The remaining notes are on the crystal's structure and ground state.", "Without a U, r²SCAN can turn an insulating oxide or halide with moments into a metal.", "r²SCAN can give a metal moments that are too large, or that the real one lacks, and can choose the wrong order."], "caution": "Some of these results are doubtful; see the notes after them.", "structure": {"cell": {"a": 9.012}, "sites": [["Cu", "24d", 0, 0.25, 0.25], ["Zn", "4a", 0, 0, 0], ["O", "32f", 0.1417, 0.1417, 0.1417]], "relaxed_in": "r²SCAN", "starting_structure": "a calculated one, made by putting other elements into a structure from the Materials Project or the Crystallography Open Database and relaxing it with the learned potential PET-OMat"}, "values": {"electron_phonon_coupling_lambda": null, "superconducting_temperature_K": null}, "ground_state": {"method": "r²SCAN", "program": "dft", "energy_above_hull_meV_per_atom": 46, "magnetic_order": "ferrimagnetic", "kind_of_order_is_decided_in_this_method": false}, "notes_on_the_results": {"notes": ["No value is given. The ground state has moments, which a run in PBEsol didn't keep, and this calculation is of the crystal without them.", "The run's numbers follow all the same. They may be far off.", "The DFT code relaxed the crystal again in r²SCAN, where its volume is 0.3% smaller. Linear response gave its harmonic phonons and their coupling to the electrons, on a mesh that stands for a supercell 13 Å wide. The electrons' smearing of 0.4 eV, with which the phonons were calculated, can hide a weak charge-density wave. For the sums over the Fermi surface, the phonons and their coupling were interpolated onto a much denser mesh.", "Coupling: λ = 0.28, with 0.43 states per eV per atom at r²SCAN's Fermi level. The phonons that couple have a logarithmic mean of 33.2 meV and a root mean square of 45.0 meV, so λ⟨ω²⟩ = 562 meV². That product goes inversely as the mass of the atoms that move, so it weighs light atoms most, and compares the strength of scattering only between crystals of like masses. The highest phonon is 75.8 meV.", "Phonons under 38.0 meV give half of λ. By wavevector, the 47% of the zone that couples most strongly gives half. The three lowest of the 45 branches give 12%. By the atoms that move, Cu gives 0.11, Zn gives 0.01 and O gives 0.15.", "Transition: the isotropic Eliashberg equations give none down to 0.1 K with an assumed repulsion of μ* = 0.13, or even 0.10.", "The coupling makes the electrons 1 + λ = 1.28 times as heavy, and with that their heat capacity over the temperature is γ = 19.29 mJ/(mol K²) per formula unit. The bands alone give a plasma energy of E = 2.2 eV and a Fermi speed of v = 0.23 × 10⁶ m/s, in the mean over directions. With no isotropic transition, no gap, penetration depth or coherence length is given.", "With an eighth of the points on the mesh for the Fermi surface, λ comes out 1% lower. The full mesh's density of states is within 3% of the converged one. The phonons' own mesh wasn't refined.", "The remaining notes are on the crystal's structure and ground state.", "The magnetic order is undecided, since the lowest states are too close to rank with confidence.", "In its magnetic order, a distortion strains the crystal by up to 0.7% and shifts atoms by up to 0.03 Å, which is averaged out in the structure that is given."]}, "run_times": {"this_property": ["r²SCAN single point, 2 runs (15 atoms): 13 s (4×4×4 k-mesh) and 28 s (8×8×8 k-mesh) on 4 vCPUs (Intel Xeon).", "r²SCAN relaxation (15 atoms, 6×6×6 k-mesh, 4 steps): 32 s on 4 vCPUs (Intel Xeon).", "r²SCAN DFPT electron–phonon coupling with its ground state, Boltzmann resistivity and Eliashberg equations (15 atoms, 6×6×6 k-mesh, 2×2×2 q-mesh, 14×14×14 fine k- and q-mesh): 8.0 min on 60 vCPUs (AMD EPYC).", "Together these used 8.1 vCPU-hours."]}}